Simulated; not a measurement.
{"material": "amorphous Sb₅₇S₄₃", "nominal_atomic_percent": {"S": 43.0, "Sb": 57.0}, "how_its_cells_were_made": "A learned potential (a NEP) cooled 6 melts of about 100 atoms (starting temperature 1200 K) at 0.7 K/ps, under 0.3 GPa, and another, PET-MAD, annealed them. VASP, in r²SCAN+rVV10 without spin, then relaxed each glass's atoms and volume at 0 K. The melts were cooled under a load, which was chosen to bring six trial glasses near their measured densities. So fast a quench leaves more disorder than a real glass has, and the composition may really crystallise or unmix.", "cell": "Number 1 of 6. One cell's values scatter about the glass's.", "atoms_in_the_cell": {"S": 42, "Sb": 56}, "structure": {"method": "A learned potential's quench, last relaxed in r²SCAN+rVV10 by our DFT code.", "cubic_cell_side_angstrom": 14.156, "positions_angstrom": {"S": [[9.44, 10.53, 3.85], [8.77, 6.81, 7.94], [3.3, 7.56, 8.83], [10.52, 6.56, 13.37], [7.3, 5.1, 13.05], [2.83, 7.51, 5.02], [8.58, 12.41, 10.09], [6.44, 0.95, 7.76], [6.0, 4.84, 9.21], [7.19, 1.82, 10.91], [0.31, 1.5, 2.55], [2.51, 6.7, 12.41], [14.1, 12.79, 5.95], [4.64, 10.24, 6.52], [4.44, 12.36, 3.49], [6.63, 10.32, 1.39], [0.88, 12.26, 2.41], [11.83, 5.16, 1.93], [10.8, 3.88, 8.75], [3.61, 0.73, 1.66], [0.23, 4.91, 8.76], [0.11, 4.13, 12.62], [5.99, 9.96, 9.88], [7.9, 13.35, 3.01], [8.03, 10.31, 7.18], [10.98, 1.61, 2.28], [12.83, 3.39, 5.28], [9.37, 4.7, 4.34], [6.84, 7.86, 4.92], [3.88, 11.73, 13.66], [2.46, 4.07, 3.72], [1.51, 1.86, 10.49], [5.06, 3.41, 5.87], [13.25, 1.36, 8.09], [12.4, 10.39, 0.57], [9.13, 7.7, 2.11], [4.5, 2.56, 12.9], [11.68, 7.32, 10.02], [4.41, 13.54, 10.31], [5.68, 3.8, 2.14], [9.41, 13.32, 6.48], [5.09, 7.23, 1.74]], "Sb": [[5.33, 9.79, 4.09], [11.08, 6.16, 7.89], [5.23, 8.86, 14.06], [9.21, 12.94, 13.98], [2.09, 3.95, 7.39], [8.41, 1.54, 0.45], [6.15, 8.64, 7.65], [1.86, 4.43, 1.28], [1.72, 10.13, 3.45], [9.34, 5.27, 1.82], [11.58, 9.93, 7.11], [7.47, 11.7, 4.94], [0.42, 9.58, 10.99], [12.55, 1.21, 4.1], [11.75, 10.79, 11.34], [9.45, 1.44, 5.49], [9.36, 5.12, 11.71], [8.65, 2.7, 7.98], [0.46, 10.88, 13.7], [13.31, 14.12, 13.5], [5.32, 13.85, 5.78], [13.27, 9.07, 4.05], [3.58, 5.2, 9.53], [1.37, 0.69, 8.34], [12.1, 11.61, 4.83], [2.46, 1.53, 13.8], [11.76, 5.37, 4.39], [9.25, 8.15, 4.52], [11.73, 12.74, 1.35], [5.06, 1.74, 9.65], [1.62, 11.11, 6.61], [2.13, 8.95, 0.85], [4.78, 5.08, 4.08], [12.47, 2.59, 0.42], [14.15, 8.73, 6.83], [11.01, 13.62, 11.88], [9.85, 8.98, 10.16], [2.05, 14.11, 3.49], [6.81, 7.28, 12.02], [0.01, 6.54, 12.73], [3.27, 8.64, 11.09], [7.04, 4.93, 6.94], [9.22, 8.62, 13.02], [6.94, 1.24, 4.02], [6.67, 11.93, 8.59], [1.05, 11.94, 9.37], [5.55, 12.62, 1.26], [2.71, 13.23, 12.14], [0.31, 6.88, 1.46], [13.46, 3.03, 10.07], [10.11, 13.97, 8.95], [6.25, 0.74, 12.87], [1.25, 5.8, 5.24], [4.59, 5.19, 0.42], [10.25, 2.49, 12.67], [12.35, 11.99, 8.85]]}}, "density": {"method": "The volume that VASP's r²SCAN+rVV10 gave after the learned potential's quench.", "known_error": "It was about 4% under the measured density in 32 chalcogenide glasses and films.", "g_per_cm3": 4.78}, "thermal_conductivity": {"method": "Calculated by the harmonic theory of Allen and Feldman, in r²SCAN+rVV10 without spin, by our plane-wave PAW DFT code. That relaxed the cell's atoms again at its volume, to 0.003 eV/Å, and found its force constants by perturbation theory, at 300 eV and Γ. They were interpolated to 4×4×4 wavevectors. The long-ranged forces of the Born charges are left out in this cell, where the filled and empty levels at that k-point, which may be a defect's, lie within 0.5 eV, and the levels there are smeared by 0.05 eV. A mode's diffusivity sums its couplings to the others by the heat flux, and we gave that sum's delta function a Gaussian's standard deviation of 0.43 meV, which is four spacings of the lower half of the modes. The modes have Bose–Einstein statistics, and the structure is frozen at every temperature. Anharmonicity, the long free paths of sound waves, any electrons' heat and a film's interfaces are left out.", "known_error": "It usually reads low, and it failed its check on changes. For about 35 chalcogenide glasses and films at room temperature, it gave a median of about 0.75 of the measured value, and 0.6 to 1.15 for eight in ten. Most bulk selenides read about 0.7, as did Ge₂Sb₂Te₅, the best-measured film, while one laboratory's films and two Te-rich glasses mostly read high. It followed the changes among bulk Ge–Ga–Se glasses, but among like tellurides it did worse than assuming none. Other temperatures are unchecked, and many such glasses soften or crystallise below 600 K.", "at_300_k_w_per_m_k": 0.174, "along_x_y_and_z_at_300_k_w_per_m_k": [0.154, 0.191, 0.178], "by_temperature_w_per_m_k": {"100 K": 0.151, "150 K": 0.163, "200 K": 0.169, "250 K": 0.172, "300 K": 0.174, "400 K": 0.176, "500 K": 0.177, "600 K": 0.178}}, "run_times": ["r²SCAN+rVV10 relaxation, perturbation theory and Allen–Feldman sums in our DFT code (98 atoms): 847 s on 16 vCPUs (AMD EPYC)."]}